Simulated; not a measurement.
{"formula": "ScMnC", "space_group": "C2/m", "property": "relaxed structure and formation energy", "method": {"name": "r²SCAN", "program": "dft", "known_error": "On magnetic metals in our tests, it missed measured formation enthalpies by 0.08 eV per atom and volumes by 2% on average. Its competing phases and elements may have used any of our builds. Put on one zero, their energies agreed within 0.13 meV per atom in nine of ten, but about one magnetic run in fifty ended in another state."}, "notes": ["A learned potential took the relaxation's first steps, and DFT finished it. No distortion of lower symmetry was looked for, except any that an order of spins or orbitals brings, so the crystal may be unstable against one.", "The hull is built from a list of measured and predicted phases of these elements, in the same method. Most of those were relaxed by a learned potential and then loosely by DFT, which in a few left the potential's cell as it was.", "In our tests the cohesive energies of 22 transition metals missed by 0.4 eV per atom on average, and a compound carries its elements' errors in proportion.", "The states at the Fermi level are averaged over about 0.1 eV.", "The formation energy is relative to hcp Sc (ferromagnetic in r²SCAN, unlike the real metal; the moments lower that metal by about 40 meV per Sc atom), antiferromagnetic δ-Mn (lower in r²SCAN than its usual form) and graphite.", "Our list of phases has no other structure of this formula, so none was compared.", "r²SCAN can give a metal moments that are too large, or that the real one lacks, and can choose the wrong order."], "values": {"formation_energy_eV_per_atom": -0.288, "energy_above_hull_meV_per_atom": 137, "cohesive_energy_eV_per_atom": 5.24, "band_gap_eV": 0.0, "states_at_fermi_level_per_eV_per_atom": 0.44, "unenhanced_sommerfeld_coefficient_mJ_per_K2_per_mol_of_atoms": 1.03, "density_g_per_cm3": 5.19, "volume_Å3_per_atom": 11.94, "magnetic_order": "antiferromagnetic", "kind_of_order_is_decided_in_this_method": true, "net_moment_μB_per_formula_unit": 0.0, "dimensions_of_bonding": 3, "is_polar": false, "nearest_neighbours_Å": {"Mn–C": 1.96, "Sc–C": 2.45}, "neighbours": {"Sc": "5 C (1 at 2.45, 2 at 2.48 and 2 at 2.59 Å), 5 Sc (1 at 2.73, 2 at 3.07 and 2 at 3.09 Å) and 6 Mn at 2.78 to 3.02 Å", "Mn": "3 C (2 at 1.96 and 1 at 2.17 Å), 3 Mn (2 at 2.49 and 1 at 2.78 Å) and 6 Sc at 2.78 to 3.02 Å", "C": "3 Mn (2 at 1.96 and 1 at 2.17 Å) and 5 Sc (1 at 2.45, 2 at 2.48 and 2 at 2.59 Å)"}, "lowest_mixture_of_other_formulas": [{"formula": "Sc3MnC4", "space_group": "Immm", "share_of_atoms": 0.381, "formation_energy_eV_per_atom": -0.554, "structure_is_by_analogy": true}, {"formula": "Sc4C3", "space_group": "I-43d", "share_of_atoms": 0.333, "formation_energy_eV_per_atom": -0.641, "structure_is_from": "the Materials Project"}, {"formula": "Mn", "share_of_atoms": 0.286}], "energy_above_that_mixture_meV_per_atom": 137}, "structure": {"cell": {"a": 8.913, "b": 3.095, "c": 6.113, "beta": 121.81}, "sites": [["Sc", "4i", 0.0751, 0, 0.3546], ["Mn", "4i", 0.3227, 0, 0.9236], ["C", "4i", 0.3177, 0, 0.2749]], "relaxed_in": "r²SCAN", "before_relaxation": {"source": "a calculated one from the Alexandria database", "space_group": "C2/m", "cell": {"a": 8.923, "b": 3.02, "c": 6.056, "beta": 121.99}, "sites": [["Sc", "4i", 0.0751, 0, 0.3499], ["Mn", "4i", 0.3198, 0, 0.928], ["C", "4i", 0.3187, 0, 0.2761]]}}, "notes_on_the_results": {"notes": ["Through its 5 C, Sc shares a face with 1 Sc, edges with 6 Sc and 2 Mn, and corners with 4 Sc (Sc–C–Sc 138°) and 11 Mn. Through its 3 C, Mn shares edges with 2 Sc and 2 Mn, and corners with 11 Sc and 2 Mn (Mn–C–Mn 104°)."]}, "run_times": {"relaxation_and_ground_state": ["The learned potential PET-OMat, first guess at the structure, which DFT may not use (6 atoms): 8 s on 4 vCPUs (AMD EPYC).", "r²SCAN single point, 11 runs (6 atoms): from 8 s (144 k-points, spin-polarised) to 22 s (450 k-points, spin-polarised, light settings) on 4 vCPUs (AMD EPYC), summing to 2.6 min.", "r²SCAN single point, 17 runs (spin-polarised): from 6 s (12 atoms, 240 k-points, light settings) to 20 s (12 atoms, 768 k-points) on 16 vCPUs (AMD EPYC), summing to 3.5 min.", "r²SCAN relaxation, 6 runs (spin-polarised): from 13 s (6 atoms, 576 k-points, 7 steps) to 42 s (12 atoms, 270 k-points, 10 steps) on 16 vCPUs (AMD EPYC), summing to 2.5 min.", "r²SCAN single point with band energies (12 atoms, 768 k-points, bands at 424 k-points, spin-polarised): 32 s on 16 vCPUs (AMD EPYC).", "Together these used 1.9 vCPU-hours."]}}